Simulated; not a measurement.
{"fragment": "SiF3N(CH3)2", "formula": "SiC2H6NF3", "face": "Mo₅Si₃(110)", "about": "Part of a network of reactions for the thermal atomic layer deposition of Mo5Si3 on itself. The slab was cut from the crystal at rev-vdW-DF2's lattice (a = 9.661, c = 4.905 Å), and is 6.8 Å thick, with its lowest 39% of atoms held and Si outermost. In rev-vdW-DF2 it had the lowest surface energy of 18 endings of 3 low-index faces that aren't polar, each in its smallest cell, at chemical potentials midway between those of the film's equilibria with its two neighbouring solids. In rev-vdW-DF2's tests of this slab with Cl, CO and an adatom, a finer k-mesh than the energies' moved an energy of adsorption by up to 0.01 eV (0.7%), a wider cell (where the site was the same) by 0.010 eV (0.5%), and more held layers by 0.11 eV (5.8%), where the percentages are of those energies' mean size.", "method": "Plane-wave PAW DFT. rev-vdW-DF2 made the structures and vibrations, from starts that learned potentials proposed, and r²SCAN+rVV10, optB88-vdW and RPBE are single points on those structures. optB88-vdW is close kin to rev-vdW-DF2, so their agreement shows little, and RPBE has no dispersion, so it binds large fragments too weakly. A star marks what is adsorbed. Each fragment is alone in its cell on a clean face, where a film that grows is crowded and rough. Energies are electronic, with no zero-point energy unless they say so. The slab is Mo30Si24, with its lowest 21 atoms held, in a cell of 1.01 nm² by 25 Å, with a dipole correction. Its k-mesh is 2×2 shifted for structures and 3×3 for energies, which are extrapolated from a Gaussian smearing of 0.2 eV. Each energy had a search for lower electronic states. rev-vdW-DF2's also tested for a magnet, and the other methods have spin only where it found one. Free molecules and solids were relaxed in rev-vdW-DF2 too, in cells and meshes of their own, and each method has one cutoff for them and the slab. Atoms count as bonded within 1.22 times the sum of their covalent radii plus 0.1 Å, and hollows of different stacking aren't told apart. Wavenumbers are with the slab held still, so by the reduced mass the stretch of a bond to one of its atoms is too low, by up to about half where that atom is much the lighter.", "search": "The learned potential PET-MAD relaxed 112 starts, which were made by bringing the free molecule down onto the face, so a form that lies behind a barrier isn't among them. It then tried 96 changes to the lowest. Another learned potential relaxed 144 more starts. DFT relaxed 5 of the proposed structures.", "known_errors": ["Against 9 binding energies of H, O and small molecules on Ru, Rh and Ir, derived from measurements, the mean absolute error was 0.33 eV (29% of the mean size) in rev-vdW-DF2, 0.49 (43%) in r²SCAN+rVV10, 0.33 (29%) in optB88-vdW and 0.29 (25%) in RPBE. In rev-vdW-DF2, all of them were too strong. RPBE's error is mostly that of NH₃ and two alkanes, which it binds too weakly or not at all. In rev-vdW-DF2, 7 differences between them of over 0.2 eV (0.61 on average) were 25% off, and 100% had the right sign. So rev-vdW-DF2 missed our pass mark (0.2 eV and 25%, with differences under 50% off and 85% right in sign). Trends between faces are barely tested. No measured case had a halogen, a precursor or a large ligand, or was on Mo or a compound.", "A random 75 early fragments were searched again, about three times as hard and from another seed. In rev-vdW-DF2 that found a state over 0.1 eV lower (3% of a mean formation energy) in 6 of them, by at most 0.8 eV. The larger ones among them had had about 50 to 65 starts on PET-MAD, where later ones have 112."], "adsorption_energy_eV": {"reaction": "SiF3N(CH3)2(g) → SiF3N(CH3)2*", "rev-vdW-DF2": -0.46, "r²SCAN+rVV10": -0.52, "optB88-vdW": -0.59, "RPBE": 0.22, "range": "0.81 eV, 181% of their mean size (0.13 eV without RPBE)", "signs": "differ, but only by RPBE's"}, "formation_energy_eV": {"reaction": "2 CH4(g) + NH3(g) + SiH4(g) + 3 HF(g) → SiF3N(CH3)2* + 6 H2(g)", "rev-vdW-DF2": -3.04, "r²SCAN+rVV10": -3.17, "optB88-vdW": -3.37, "RPBE": -1.43, "range": "1.94 eV, 70% of their mean size (0.33 eV without RPBE)", "signs": "agree"}, "desorption": {"about": "Whole, by detailed balance with an ideal gas, assuming that every collision sticks with no barrier, on 15 sites a nm². It may react sooner. The adsorbate's atoms vibrate harmonically on a rigid slab, with imaginary modes and those under 50 cm⁻¹ raised to that, which understates the entropy of what is loosely bound.", "°C": [200, 300, 400], "rev-vdW-DF2_zero_point_change_on_adsorbing_eV": 0.01, "free_energy_of_adsorption_at_10_Pa_eV": {"rev-vdW-DF2": [0.78, 1.02, 1.27], "r²SCAN+rVV10": [0.72, 0.97, 1.21], "optB88-vdW": [0.65, 0.89, 1.14]}, "log10_rate_constant_per_s": {"rev-vdW-DF2": [12.1, 12.8, 13.3], "r²SCAN+rVV10": [11.6, 12.3, 12.8], "optB88-vdW": [10.8, 11.7, 12.3], "range": [1.3, 1.1, 1.0]}, "unbound_at_this_structure_or_too_weakly_bound_for_a_rate_in": ["RPBE"]}, "in_rev-vdW-DF2": {"bonded": "no bond to the slab", "bonds_to_the_slab_Å": "none, and the nearest contact is 3.30 Å", "own_bonds_Å": {"C1–N5": 1.46, "N5–C6": 1.46, "N5–Si10": 1.68, "Si10–F11": 1.59, "Si10–F12": 1.59, "Si10–F13": 1.59}, "bader_charge_e": -0.07, "bader_charges_e": {"C1": 0.34, "N5": -1.5, "C6": 0.34, "Si10": 3.25, "F11": -0.86, "F12": -0.85, "F13": -0.86}, "work_function_eV": {"clean": 4.92, "with_it": 4.88}, "largest_move_of_a_slab_atom_Å": 0.01, "wavenumbers_cm-1": "7i 18 32 34 39 57 90 126 168 220 223 270 276 302 355 391 402 641 838 911 932 1005 1061 1083 1131 1159 1298 1401 1421 1428 1431 1449 1473 2886 2891 2928 2935 3018 3019", "poses_and_their_eV_above_it_on_the_structures_mesh": [["no bond to the slab", 0.0], ["no bond to the slab", 0.02]], "structure_Å": "C1 0.00 0.00 3.10; H2 -0.51 0.51 2.27; H3 -0.38 0.43 4.05; H4 1.07 0.22 3.03; N5 -0.25 -1.44 3.03; C6 -1.66 -1.78 3.09; H7 -1.80 -2.87 3.00; H8 -2.13 -1.44 4.03; H9 -2.20 -1.31 2.25; Si10 0.96 -2.57 3.33; F11 2.35 -2.07 2.72; F12 1.26 -2.87 4.86; F13 0.58 -3.98 2.70"}, "run_times": ["a search for a fragment's poses with the learned potential PET-MAD (67 atoms): 611 s on 16 vCPUs (AMD EPYC).", "relaxations with a learned potential, and not DFT (67 atoms): 23 s on one shared H100.", "rev-vdW-DF2 relaxation of a slab, 6 runs (54 to 67 atoms): 20 to 320 s each on 16 vCPUs (AMD EPYC, Intel Xeon).", "rev-vdW-DF2 single point on a slab, with a search for lower electronic states, 3 runs (54 to 67 atoms): 17 to 344 s each on 16 vCPUs (AMD EPYC, Intel Xeon).", "r²SCAN+rVV10 single point on a slab, with a search for lower electronic states, 2 runs (54 to 67 atoms): 51 to 95 s each on 16 vCPUs (AMD EPYC).", "optB88-vdW single point on a slab, with a search for lower electronic states, 2 runs (54 to 67 atoms): 28 to 41 s each on 16 vCPUs (AMD EPYC, Intel Xeon).", "RPBE single point on a slab, with a search for lower electronic states, 2 runs (54 to 67 atoms): 41 to 66 s each on 16 vCPUs (Intel Xeon).", "rev-vdW-DF2 force constants of an adsorbate by finite differences in the DFT code, 3 runs (67 atoms): 398 to 665 s each on 16 vCPUs (AMD EPYC, Intel Xeon)."]}